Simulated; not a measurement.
{"formula": "BaMnO3", "space_group": "P6_3mc", "property": "the electronic and static permittivities, Born charges and optical vibrations at Γ", "method": {"name": "the dielectric response, starting from the crystal as relaxed in revPBE", "program": "our DFT code", "run_in": "revPBE", "as_run": ["Our DFT code calculated the response to a field and the vibrations at Γ by perturbation theory in revPBE, for the relaxed crystal, in its magnetic order and averaged over that order's domains."], "by_quantity": ["birefringence: revPBE, of the electrons alone, at long wavelengths; in size", "refractive index: revPBE, of the electrons alone, at long wavelengths"], "in_general": "Perturbation theory gives the electronic permittivity and, except in most magnets, the Born charges. Where it can't take the ground state's functional, another stands in. Harmonic vibrations give the ions' part. Against measurements, r²SCAN's electronic permittivity was typically 5% off (HSE06's 2%), at worst 31% high or 66% low, and the top frequency 3%. Across 120 crystals, r²SCAN's static permittivity was typically 4% off below 20, and 21% above. Our DFT code gives the electrons' response and force constants. A repeat uses VASP. Our own scripts take slopes where runs give only forces or Berry phases, impose symmetry and sum rules, find the modes, and apply Gonze and Lee's formulas."}, "notes": ["Our DFT code calculated the response to a field and the vibrations at Γ by perturbation theory in revPBE, for the relaxed crystal, in its magnetic order and averaged over that order's domains."], "values": {"electronic_permittivity": 5.45, "static_permittivity": 30.5, "refractive_index": 2.334, "birefringence": 0.739, "lowest_optical_vibration_at_Γ_in_cm⁻¹": 49, "highest_vibration_at_Γ_without_the_longitudinal_shift_in_cm⁻¹": 634, "highest_vibration_at_Γ_with_the_longitudinal_shift_in_cm⁻¹": 639}, "structure": {"cell": {"a": 5.825, "c": 4.891}, "sites": [["Ba", "2b", "1/3", "2/3", 0], ["Mn", "2a", 0, 0, 0.1959], ["O", "6c", 0.1471, 0.8529, 0.4438]], "relaxed_in": "revPBE", "starting_structure": "a calculated one from the Materials Project"}, "notes_on_the_results": {"notes": ["Electronic permittivity ε∞, with the ions held: 4.25 in the plane of a and b and 7.84 along c, with a mean of 5.45. Well below the gap and above the vibrations, the mean gives a refractive index of 2.334, and the birefringence is 0.739, with the higher index for a field along c.", "Born charges in e, as means over directions: Ba +3.03 (principal values +2.62, +3.24 and +3.24), Mn +3.35 (principal values +1.86, +1.86 and +6.32), O −2.13 (principal values −3.00, −2.20 and −1.19). For a shift and a field along c they are +2.62, +6.32 and −2.98.", "Static permittivity, with the ions free and the cell held: 18.2 in the plane of a and b and 55.1 along c, with a mean of 30.5. Of the 25.0 that the ions add to the mean, 11.1 comes from the vibration at 49 cm⁻¹ (kinetic energy 43% Ba, 30% Mn and 27% O), 8.50 from that at 107 cm⁻¹ (43% Ba, 31% O and 26% Mn) and 4.63 from that at 339 cm⁻¹ (53% O and 47% Mn). The polar vibrations' mean frequency, weighted by what each adds and taken over inverse squares, is 68 cm⁻¹.", "Optical vibrations at Γ, without the longitudinal shift, run from 49 to 634 cm⁻¹, and number 27. The lowest one's kinetic energy is 43% Ba, 30% Mn and 27% O, and the highest one's 100% O. With the field that a long polar wave brings, the highest frequency in any direction is 639 cm⁻¹, and that vibration's kinetic energy is 67% O and 32% Mn."]}, "run_times": {"this_calculation": ["Our DFT code, revPBE DFPT Γ-point phonons, permittivity and Born charges with their ground state (20 atoms, 48 k-points, 192-point k-mesh for the field's response in a reduced basis, spin-polarised): 8.0 min on 16 vCPUs (AMD EPYC)."]}}